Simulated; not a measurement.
{"formula": "YbB6", "space_group": "Pm-3m", "property": "Seebeck coefficient against doping and temperature", "of": {"carriers": "electrons"}, "method": {"name": "Boltzmann equation at a constant relaxation time, on HSE06's bands with spin–orbit coupling", "program": "The DFT code and BoltzTraP2 26.3.1", "known_error": "In our tests on five undoped semimetals at 300 K, it had the wrong sign in two, and missed the measured coefficients by 8 to 79 μV/K, while it gave another, Fe₂VAl, a false gap of about 1 eV. In later tests with the DFT code on ScAs and WSi₂, whose bands overlap by over 1 eV, it had the right signs, and missed their small coefficients by up to 7 μV/K. In our tests on 16 doped crystals with gaps under 1 eV in r²SCAN, it missed 66 measured coefficients by 20 μV/K in the median, and nine in ten by under 70. Our tests had bands that were fitted to HSE06's levels at fewer k-points."}, "notes": ["The undoped values hang on the gap, and the coefficient above all on the assumption that electrons and holes have the same relaxation time.", "Each mass is that of one parabolic band with as many electrons and the same conductivity or Seebeck coefficient. Those are of the electrons alone, and count the undoped crystal's own among them.", "While one sign of carrier conducts, the coefficient depends on how the relaxation time changes with energy, and not on its length. The second set of values has scattering in proportion to the density of states, which in doped crystals missed measurements by more, nearly always falling short, and sometimes had the wrong sign.", "Doping only moves the Fermi level in the static crystal's bands, which is crude at 10²¹ per cm³. Phonon drag and polarons are left out, and whether the crystal can be so doped or so heated isn't calculated.", "The remaining notes are on the crystal's structure and ground state.", "r²SCAN binds trivalent Yb too weakly, by about 0.6 eV for each Yb atom beyond its usual error, and divalent YbCl₂ by 0.4, in our tests against measurement. It also puts Yb's filled 4f levels too high, which narrows the gap of a compound of divalent Yb or closes it."], "caution": "Some of these results are doubtful; see the notes after them.", "values": {"net_doping_per_cm3": [1e+18, 1e+19, 1e+20, 1e+21], "seebeck_coefficient_microvolt_per_K": {"300 K": [-39, -48, -88, -17], "600 K": [-55, -56, -66, -34], "900 K": [-74, -74, -75, -50]}, "seebeck_coefficient_with_scattering_by_density_of_states_microvolt_per_K": {"300 K": [-126, -129, -133, -8], "600 K": [-143, -143, -135, -19], "900 K": [-119, -118, -111, -33]}, "conductivity_over_relaxation_time_1e18_per_ohm_m_s": {"300 K": [13, 14, 19, 97], "600 K": [28, 28, 31, 97], "900 K": [42, 42, 45, 97]}, "undoped_seebeck_coefficient_microvolt_per_K": {"300 K": -38, "600 K": -54, "900 K": -74}, "undoped_seebeck_coefficient_with_scattering_by_density_of_states_microvolt_per_K": {"300 K": -125, "600 K": -143, "900 K": -119}, "undoped_conductivity_over_relaxation_time_1e18_per_ohm_m_s": {"300 K": 13, "600 K": 28, "900 K": 42}, "undoped_carriers_of_each_sign_per_cm3": {"300 K": 5.8e+19, "600 K": 1.8e+20, "900 K": 3.4e+20}, "fermi_level_above_the_conduction_band_bottom_eV": {"300 K": [0.0, 0.0, 0.02, 0.36], "600 K": [0.02, 0.03, 0.04, 0.36], "900 K": [0.08, 0.08, 0.1, 0.36]}, "conductivity_mass_in_electron_masses": {"300 K": [0.18, 0.19, 0.2, 0.29], "600 K": [0.24, 0.24, 0.24, 0.29], "900 K": [0.26, 0.26, 0.27, 0.29]}, "seebeck_mass_in_electron_masses": {"300 K": [1.3, 1.3, 1.2, 0.56], "600 K": [0.93, 0.93, 0.89, 0.57], "900 K": [0.75, 0.74, 0.73, 0.58]}, "highest_power_factor_over_relaxation_time_1e10_W_per_m_K2_s": {"300 K": 16, "600 K": 19, "900 K": 29}, "doping_at_that_power_factor_per_cm3": {"300 K": 1e+20, "600 K": 3e+20, "900 K": 5e+20}, "seebeck_coefficient_at_that_power_factor_microvolt_per_K": {"300 K": -85, "600 K": -67, "900 K": -70}, "gap_of_these_bands_eV": 0.02}, "structure": {"cell": {"a": 4.111}, "sites": [["Yb", "1a", 0, 0, 0], ["B", "6f", 0.2006, 0.5, 0.5]], "relaxed_in": "r²SCAN", "starting_structure": "a calculated one from the Materials Project"}, "ground_state": {"method": "r²SCAN", "program": "dft", "energy_above_hull_meV_per_atom": 0, "magnetic_order": "none"}, "notes_on_the_results": {"notes": ["HSE06's levels were calculated at every k-point. A rough fit to them, from r²SCAN's bands, served only to choose the first of those k-points.", "The bands have a gap of 0.02 eV, against a gap of 0.03 eV in r²SCAN with spin–orbit coupling. A narrow gap or an overlap can change much with the method, and these results with it. HSE06 places f bands only roughly, so these results would be unreliable if the narrow f bands of Yb lay near a band edge, which this calculation doesn't tell.", "Within 0.3 eV of their bottom, the conduction bands have minima at a point near k = (0.5, 0.07, 0) (3 valleys). Here k is in the reciprocal axes of the conventional cell. Valleys with a barrier of under 15 meV between them count as one. Where two bands cross, the interpolation can make the crossing look like a valley.", "The sums count the calculated bands' states within 1.2 eV of the band edges, with BoltzTraP2's limit on the Fermi function's argument (fd._FD_XMAX) set to 60. For the second set, our script finds the mean squared velocity at each energy in bins of 0.005 meV, on up to eight randomly shifted k-meshes.", "BoltzTraP2 interpolated the bands from 263 k-points that symmetry leaves distinct, and misses further points near the edges by about 1 meV. As a check, the sums were repeated with those further points in the interpolation, and on a coarser mesh of the interpolated bands, each time with other random shifts. That changes the given tables of Seebeck coefficients and conductivities by 1% or less, with a coefficient's size taken as at least 86 μV/K and at most 500.", "If the real crystal has a gap, even HSE06 may leave it too narrow or closed, since the structure was relaxed without one, which can move the bonds that set it.", "The undoped crystal's own electrons and holes change the coefficient by 10 μV/K or more up to 10²⁰ per cm³ at 300 K, up to 10²⁰ at 600 K and up to 10²⁰ at 900 K, and the second set's often at heavier doping and lower temperature too. Those values hang on the gap, and on giving electrons and holes the same relaxation time.", "The highest power factor is sought among the dopings of 10¹⁷ to 10²¹ per cm³ that give the coefficient the carriers' own sign, and leave the Fermi level within 0.5 eV of the gap. At 300, 600 and 900 K its coefficient is under 100 μV/K in size, so the carriers' own conduction of heat would leave a poor thermoelectric.", "The remaining notes are on the crystal's structure and ground state.", "Spin–orbit coupling takes the ground state's density of states at the Fermi level from 0.25 to 0.50 per eV per atom."]}, "run_times": {"this_property": ["r²SCAN+SOC single point with band energies, 3 runs (7 atoms, 686 k-points): from 7 s (bands at 35 k-points) to 9 s (bands at 163 k-points) on 16 vCPUs (AMD EPYC), summing to 24 s.", "r²SCAN+SOC single point with band energies, 3 runs (7 atoms, 686 k-points): from 10 s to 13 s (both of those: bands at 10 k-points) on 4 vCPUs, summing to 33 s.", "Gaussian-process model of a hybrid's correction to the bands, 5 runs: 2 to 3 s each on 4 vCPUs (AMD EPYC), summing to 11 s.", "HSE06+SOC single point with band energies, 7 runs (7 atoms, 5×5×5 k-mesh, light settings): from 30 s (bands at 1 k-point) to 68 min (bands at 188 k-points) on 16 vCPUs, summing to 1.8 h.", "BoltzTraP2, band interpolation and Boltzmann transport, 3 runs (7 atoms, 8 bands): from 52 s to 82 s (both of those: 263 irreducible k-points) on 4 vCPUs (Intel Xeon), summing to 3.1 min.", "BoltzTraP2, band interpolation and search for valleys (7 atoms, 8 bands, 263 irreducible k-points): 35 s on 4 vCPUs (Intel Xeon).", "Together these used 29 vCPU-hours."]}}